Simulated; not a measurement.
{"formula": "Rb3LiMn2Br8", "space_group": "P-3m1", "property": "refractive index and optical absorption", "method": {"name": "r²SCAN+U+rVV10 by independent particles, moved to HSE06's gap, without excitons, local fields, phonons or spin–orbit coupling", "program": "dft", "known_error": "We have no test on magnets, and in our tests on 54 other crystals with direct gaps over 1.2 eV, it missed the refractive index measured below the gap by 3% on average."}, "notes": ["In a magnet one shift for all transitions is crude, and those within an ion's own shell, which colour many such crystals, are missing.", "The onsets share the error of HSE06's gap. We have no test on such salts of divalent manganese, and in our tests on ten ionic halides without moments, to which it gave 4 to 6 eV, HSE06 was 1.1 to 2.6 eV narrower than the measured band gap.", "The remaining notes are on the crystal's structure and ground state.", "In our tests on five chlorides and bromides, the gap in r²SCAN with a U was up to 1.5 eV too narrow.", "r²SCAN+U+rVV10 can choose the wrong magnetic order, or give one to a crystal that really has none."], "caution": "Some of these results are doubtful; see the notes after them.", "values": {"refractive_index_at_long_wavelengths": 1.72, "electronic_permittivity": 2.96, "refractive_index_at_589_nm": 1.75, "refractive_index_at_589_nm_by_polarisation": {"across c": 1.74, "along c": 1.77}, "birefringence_at_long_wavelengths": 0.029, "birefringence_at_589_nm": 0.031, "abbe_number": 32, "onset_of_direct_absorption_at_1_per_μm_eV": 4.93, "onset_above_band_gap_eV": 0.19, "onset_of_direct_absorption_at_10_per_μm_eV": 5.44, "direct_absorption_at_589_nm_per_μm": 0, "efficiency_of_an_ideal_solar_cell_0.5_μm_thick_by_direct_absorption_percent": 0.0}, "structure": {"cell": {"a": 7.506, "c": 9.573}, "sites": [["Rb", "1a", 0, 0, 0], ["Rb", "2d", "1/3", "2/3", 0.3897], ["Li", "1b", 0, 0, 0.5], ["Mn", "2d", "1/3", "2/3", 0.7959], ["Br", "2d", "1/3", "2/3", 0.0506], ["Br", "6i", 0.1606, 0.8394, 0.6793]], "relaxed_in": "r²SCAN+U+rVV10 (U = 1.7 eV on Mn)", "starting_structure": "a calculated one from the Alexandria database"}, "ground_state": {"method": "r²SCAN+U+rVV10", "program": "dft", "energy_above_hull_meV_per_atom": 56, "magnetic_order": "antiferromagnetic"}, "notes_on_the_results": {"notes": ["Every transition is moved up by 0.62 eV, which makes the least direct gap 4.78 eV, as in HSE06. The band gap in HSE06 is 4.74 eV, and without phonons nothing is absorbed between the two.", "The transition across r²SCAN+U+rVV10's least direct gap is allowed: its Kane energy 2|p|²/m is 1.01 eV, as a mean over polarisations (1.5 across c and 0.00 along c). That is summed over the 2 transitions within about 0.03 eV of the lowest.", "Some polarisation reaches 1 per μm at 4.80 eV, and at 5.19 eV all of them do, a spread of 0.38 eV. By axis, it is first reached at 4.86 eV across c and 5.19 eV along c.", "Up to 12 eV, the mean ε₂, smoothed by 0.1 eV, has peaks of 2.3 at 6.2 eV and 4.1 at 9.7 eV.", "The order of its spins splits polarisations that the given structure makes alike, so the spread of the onsets is unsure, and the birefringence may owe something to that order."]}, "run_times": {"this_property": ["HSE06 single point with band energies (28 atoms, 8 k-points, bands at 4 k-points, spin-polarised): 1.8 min on 32 vCPUs (Intel Xeon).", "r²SCAN+U+rVV10 single point with independent-particle optics (28 atoms, 72 k-points, 296 bands, k·p interpolation between the k-points, spin-polarised): 6.1 min on 16 vCPUs (AMD EPYC).", "r²SCAN+U+rVV10 single point with independent-particle optics (28 atoms, 72 k-points, 1 k-point for the optics, 95 empty bands, spin-polarised): 2.3 min on 16 vCPUs (Intel Xeon).", "Together these used 3.2 vCPU-hours."]}}